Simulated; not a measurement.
{"material": "Pd₂As on GaN(0001)", "family": "contacts to nitride semiconductors", "design": {"semiconductor": "GaN", "face": "(0001)", "contact": "Pd2As"}, "name": "Pd₂As on GaN(0001)", "semiconductor": "GaN", "semiconductor_face": "(0001)", "contact": "Pd2As", "contact_structure": "relaxed from COD 9012381", "contact_space_group": "Cmc2_1", "spin": "none, so any magnetic order is left out", "terminating_element": null, "segregated_element": null, "method": "Periodic cells of alternating semiconductor and contact, each with two interfaces and its own orientation of the contact, which takes the strain. The learned potential PET-MAD chose each cell's endings and arrangement. Our DFT code then relaxed all but the semiconductor's middle in r²SCAN (PAW, 480 eV). A barrier joins r²SCAN's Fermi level to the bulk's HSE06 band edges through the electrostatic potential in that middle, with spin–orbit coupling in the valence edge. It is the named face's, and the interface energy is the mean of that face's and the opposite one's. The interface energy is against the bulk semiconductor and the strained contact, whose strain energy is the learned potential's, at the chemical potentials given, and against the pure element for any added atoms. A relaxation has settled once its forces are under 0.12 eV/Å and the next step promises under 0.03 eV, or once they are under 0.35 eV/Å and two steps have gained under 0.03 eV.", "check_against_measurements": {"summary": "This method failed its comparison with measurements on such contacts. Against published electron barriers of 13 contacts on GaN and AlN, it was 1.16 eV off (root mean square), though studies of n-type and p-type layers differ by more than that among themselves. Within one study, the difference between two contacts was 1.00 eV off, which is worse than the 0.42 eV of predicting none. AlGaN₂, BN, most compounds and interface energies are unchecked. That comparison came before the search was made to favour stoichiometric faces, and a rerun of most of its cases was still worse than predicting none. The calculated gaps of GaN and AlN are 3.15 and 5.61 eV, against a measured 3.43 (Liu et al., MRS Proceedings) and 6.02 (Physical Review B 82, 075208, 2010). So these values are this method's, and aren't known to be a real contact's.", "properties": {}}, "notes": ["with one cell, the barrier is that of the arrangement found, and another search could give a different one", "on this polar face the barrier is rough, as the potential's slope in the semiconductor's middle is followed in a straight line to the face", "arsenic's chemical potential is against its layers as r²SCAN relaxed them, which lie much further apart than in grey arsenic", "every interface is clean and at 0 K; the search lets the outer 3 to 4 Å of each crystal mix, which for a reactive metal can take up most or all of the contact, as that may be only 11 Å thick", "the search is short and can miss the lowest arrangement, and the barriers have no image lowering or band bending", "the k-mesh is shifted to leave out the zone's centre, so states at a band's very edge aren't sampled; a negative barrier means that the Fermi level lies in the band, and its size is rough", "VASP supplied the band edges' small steps from the k-mesh to the true extrema, and the spin–orbit shift", "the search could add or remove outer atoms, so the element that meets the contact needn't be the one that usually ends this face"], "electron_barrier_eV": 0.94, "hole_barrier_eV": 2.21, "hse06_band_gap_eV": 3.15, "interface_energy_J_per_m2": 0.91, "values_are": "means over the cells", "cells_without_a_result": 0, "barrier_standard_error_eV": 0.27, "barrier_standard_error_is": "from the 0.27 eV by which such a contact's cells usually scatter", "chemical_potentials_against_the_elements_eV": {"Ga": -0.65, "N": -0.65, "Pd": -0.28, "As": -0.57}, "cells": [{"contact_face": "(001)", "contact_strains_percent": [-1.7, -6.0], "area_angstrom2": 52.8, "formula": "As16Ga60N54Pd30", "electron_barrier_eV": 0.94, "hole_barrier_eV": 2.21, "interface_energy_J_per_m2": 0.91, "rough_electron_barrier_at_the_opposite_face_eV": 0.72, "k_mesh": [4, 4, 1], "largest_force_eV_per_angstrom": 0.091, "relaxation_settled": true, "thickest_mixed_layer_angstrom": 0.0, "contact_atoms": 46, "contact_atoms_over_3.6_angstrom_from_the_semiconductors": 32, "structure_from_the_learned_potential": {"lattice_angstrom": [[-6.377, 0.0, 0.0], [1.594, -8.284, 0.0], [1.589, -1.975, 39.362]], "species": ["Pd", "Pd", "As", "As", "As", "As", "Pd", "Pd", "Pd", "Pd", "Pd", "Pd", "Ga", "Ga", "Ga", "Ga", "Ga", "Ga", "N", "N", "N", "N", "N", "N", "Ga", "Ga", "Ga", "Ga", "Ga", "Ga", "N", "N", "N", "N", "N", "N", "Ga", "Ga", "Ga", "Ga", "Ga", "Ga", "N", "N", "N", "N", "N", "N", "Ga", "Ga", "Ga", "Ga", "Ga", "Ga", "N", "N", "N", "N", "N", "N", "Ga", "Ga", "Ga", "Ga", "Ga", "Ga", "N", "N", "N", "N", "N", "N", "Ga", "Ga", "Ga", "Ga", "Ga", "Ga", "N", "N", "N", "N", "N", "N", "Ga", "Ga", "Ga", "Ga", "Ga", "Ga", "N", "N", "N", "N", "N", "N", "Ga", "Ga", "Ga", "Ga", "Ga", "Ga", "N", "N", "N", "N", "N", "N", "Ga", "Ga", "Ga", "Ga", "Ga", "Ga", "N", "N", "N", "N", "N", "N", "Ga", "Ga", "Ga", "Ga", "Ga", "Ga", "As", "As", "As", "As", "Pd", "Pd", "Pd", "Pd", "Pd", "Pd", "Pd", "Pd", "As", "As", "As", "As", "Pd", "Pd", "Pd", "Pd", "Pd", "Pd", "Pd", "Pd", "As", "As", "As", "As", "Pd", "Pd", "Pd", "Pd", "Pd", "Pd"], "cartesian_positions_angstrom": [[-3.183, -3.159, -16.73], [0.008, -3.159, -16.728], [-1.589, -1.298, -16.19], [-4.777, -1.298, -16.187], [0.012, -5.582, -16.034], [-3.182, -5.583, -16.034], [-3.18, -7.541, -14.343], [-0.007, -7.537, -14.342], [-4.775, -4.454, -14.322], [-1.587, -4.475, -14.315], [-0.003, -1.83, -14.213], [-3.178, -1.836, -14.213], [-3.187, -5.573, -12.723], [0.016, -5.571, -12.722], [-4.781, -8.265, -12.608], [-1.592, -8.275, -12.604], [-4.78, -2.752, -12.565], [-1.588, -2.764, -12.563], [-3.184, -5.523, -10.749], [0.006, -5.522, -10.748], [-4.778, -8.28, -10.689], [-1.59, -8.28, -10.687], [-4.778, -2.762, -10.656], [-1.589, -2.763, -10.656], [-1.589, -6.427, -10.067], [-4.777, -6.428, -10.065], [-3.184, -3.7, -10.036], [0.006, -3.7, -10.036], [-1.589, -0.915, -10.025], [-4.778, -0.914, -10.024], [-1.591, -6.438, -8.126], [-4.779, -6.438, -8.125], [-3.186, -3.686, -8.106], [0.003, -3.686, -8.105], [-1.591, -0.918, -8.099], [-4.78, -0.917, -8.099], [-3.185, -5.525, -7.453], [0.003, -5.525, -7.453], [-1.591, -8.276, -7.45], [-1.591, -2.763, -7.45], [-4.78, -2.763, -7.449], [-4.78, -8.276, -7.45], [-3.187, -5.524, -5.515], [-4.781, -2.761, -5.512], [0.001, -5.524, -5.515], [-1.593, -2.761, -5.512], [-3.187, 0.002, -5.513], [0.001, 0.002, -5.513], [-4.781, -6.442, -4.86], [0.002, -3.682, -4.862], [-1.592, -6.442, -4.86], [-3.187, -3.682, -4.862], [-4.781, -0.919, -4.862], [-1.592, -0.919, -4.862], [-4.783, -6.443, -2.917], [0.0, -3.682, -2.917], [-1.594, -6.443, -2.917], [-3.188, -3.682, -2.917], [-4.783, -0.92, -2.917], [-1.594, -0.92, -2.917], [-3.188, -5.522, -2.277], [-4.783, -2.761, -2.277], [0.0, -5.522, -2.277], [-1.594, -2.761, -2.277], [-3.188, 0.0, -2.277], [0.0, 0.0, -2.277], [-3.188, -5.522, -0.32], [-4.783, -2.761, -0.32], [0.0, -5.522, -0.32], [-1.594, -2.761, -0.32], [-3.188, 0.0, -0.32], [0.0, 0.0, -0.32], [-4.783, -6.443, 0.32], [0.0, -3.682, 0.32], [-1.594, -6.443, 0.32], [-3.188, -3.682, 0.32], [-4.783, -0.92, 0.32], [-1.594, -0.92, 0.32], [-4.783, -6.443, 2.277], [0.0, -3.682, 2.277], [-1.594, -6.443, 2.277], [-3.188, -3.682, 2.277], [-4.783, -0.92, 2.277], [-1.594, -0.92, 2.277], [-3.188, -5.522, 2.917], [-4.783, -2.761, 2.917], [0.0, -5.522, 2.917], [-1.594, -2.761, 2.917], [-3.188, 0.0, 2.917], [0.0, 0.0, 2.917], [-3.19, -5.525, 4.878], [-4.784, -2.758, 4.877], [-0.001, -5.524, 4.878], [-1.595, -2.758, 4.877], [-3.19, -0.004, 4.883], [-0.001, -0.004, 4.883], [-4.784, -6.446, 5.499], [-0.001, -3.68, 5.492], [-1.595, -6.446, 5.499], [-3.189, -3.68, 5.492], [-4.783, -0.92, 5.509], [-1.595, -0.92, 5.51], [-0.002, -3.679, 7.451], [-3.191, -3.68, 7.451], [-1.597, -6.448, 7.47], [-4.786, -6.449, 7.47], [-4.784, -0.919, 7.49], [-1.597, -0.921, 7.491], [-0.003, -5.513, 8.064], [-3.191, -5.514, 8.064], [1.591, -8.282, 8.097], [-4.785, -2.773, 8.084], [-1.596, -2.775, 8.084], [-1.596, -8.281, 8.098], [-0.004, -5.511, 10.024], [-3.194, -5.512, 10.023], [-1.598, -2.785, 10.039], [-4.786, -2.778, 10.04], [1.589, -8.278, 10.115], [-1.597, -8.274, 10.118], [-4.788, -6.414, 10.646], [-1.599, -6.409, 10.653], [-4.786, -0.945, 10.682], [-1.599, -0.949, 10.682], [-3.194, -3.684, 10.737], [-0.001, -3.683, 10.739], [-1.592, -1.678, 13.077], [-4.778, -5.734, 13.045], [-1.593, -5.683, 13.044], [-4.779, -1.578, 13.108], [-3.233, -3.648, 13.253], [0.051, -3.647, 13.256], [-3.169, -7.248, 14.234], [-0.009, -7.219, 14.254], [-0.025, -1.218, 14.91], [-3.157, -1.228, 14.914], [-4.767, -5.144, 15.559], [-1.602, -5.137, 15.56], [0.003, -3.317, 16.361], [-3.186, -3.31, 16.373], [-4.78, -7.581, 16.512], [-1.593, -7.583, 16.51], [-4.782, -1.22, 17.245], [-1.588, -1.218, 17.263], [0.002, -6.15, 17.791], [-3.185, -6.147, 17.798], [-4.784, -3.827, 18.231], [-1.588, -3.829, 18.232], [-4.779, -8.102, 19.164], [-1.594, -8.103, 19.162], [-4.781, -1.738, 19.802], [-1.592, -1.739, 19.808], [-4.783, -5.673, 19.978], [-1.592, -5.673, 19.979], [0.009, -3.741, 20.617], [-3.183, -3.741, 20.615], [-3.185, -7.154, 21.348], [0.003, -7.156, 21.353], [0.006, -1.217, 21.78], [-3.189, -1.218, 21.78]]}, "structure_relaxed_in_r2scan": {"lattice_angstrom": [[-6.377, 0.0, 0.0], [1.594, -8.284, 0.0], [1.581, -2.026, 39.553]], "species": ["Pd", "Pd", "As", "As", "As", "As", "Pd", "Pd", "Pd", "Pd", "Pd", "Pd", "Ga", "Ga", "Ga", "Ga", "Ga", "Ga", "N", "N", "N", "N", "N", "N", "Ga", "Ga", "Ga", "Ga", "Ga", "Ga", "N", "N", "N", "N", "N", "N", "Ga", "Ga", "Ga", "Ga", "Ga", "Ga", "N", "N", "N", "N", "N", "N", "Ga", "Ga", "Ga", "Ga", "Ga", "Ga", "N", "N", "N", "N", "N", "N", "Ga", "Ga", "Ga", "Ga", "Ga", "Ga", "N", "N", "N", "N", "N", "N", "Ga", "Ga", "Ga", "Ga", "Ga", "Ga", "N", "N", "N", "N", "N", "N", "Ga", "Ga", "Ga", "Ga", "Ga", "Ga", "N", "N", "N", "N", "N", "N", "Ga", "Ga", "Ga", "Ga", "Ga", "Ga", "N", "N", "N", "N", "N", "N", "Ga", "Ga", "Ga", "Ga", "Ga", "Ga", "N", "N", "N", "N", "N", "N", "Ga", "Ga", "Ga", "Ga", "Ga", "Ga", "As", "As", "As", "As", "Pd", "Pd", "Pd", "Pd", "Pd", "Pd", "Pd", "Pd", "As", "As", "As", "As", "Pd", "Pd", "Pd", "Pd", "Pd", "Pd", "Pd", "Pd", "As", "As", "As", "As", "Pd", "Pd", "Pd", "Pd", "Pd", "Pd"], "cartesian_positions_angstrom": [[-3.188, -3.158, -16.79], [0.025, -3.16, -16.788], [-1.59, -1.305, -16.265], [-4.78, -1.291, -16.254], [-0.008, -5.588, -16.178], [-3.186, -5.586, -16.179], [-3.192, -7.337, -14.317], [-0.004, -7.348, -14.32], [-4.793, -4.71, -14.287], [-1.598, -4.73, -14.276], [-0.011, -1.743, -14.28], [-3.175, -1.748, -14.281], [-3.202, -5.492, -12.602], [0.003, -5.501, -12.602], [-4.782, -8.266, -12.637], [-1.601, -8.269, -12.638], [-4.783, -2.786, -12.679], [-1.591, -2.804, -12.673], [-3.188, -5.525, -10.659], [0.002, -5.526, -10.659], [-4.781, -8.275, -10.684], [-1.593, -8.274, -10.686], [-4.78, -2.764, -10.693], [-1.592, -2.765, -10.691], [-1.593, -6.442, -10.037], [-4.781, -6.443, -10.034], [-3.187, -3.671, -10.054], [0.003, -3.672, -10.054], [-1.593, -0.927, -10.066], [-4.781, -0.928, -10.065], [-1.593, -6.446, -8.086], [-4.782, -6.446, -8.084], [-3.187, -3.684, -8.094], [0.001, -3.684, -8.094], [-1.593, -0.923, -8.104], [-4.782, -0.923, -8.104], [-3.187, -5.522, -7.456], [0.001, -5.522, -7.456], [-1.593, -8.289, -7.462], [-1.593, -2.763, -7.463], [-4.782, -2.763, -7.462], [-4.782, -8.29, -7.462], [-3.188, -5.522, -5.503], [-4.782, -2.76, -5.507], [0.0, -5.522, -5.503], [-1.594, -2.76, -5.507], [-3.188, -0.001, -5.507], [0.0, -0.001, -5.507], [-4.782, -6.443, -4.87], [0.0, -3.68, -4.87], [-1.594, -6.443, -4.87], [-3.188, -3.68, -4.87], [-4.782, -0.92, -4.87], [-1.594, -0.92, -4.87], [-4.783, -6.443, -2.917], [0.0, -3.682, -2.917], [-1.594, -6.443, -2.917], [-3.188, -3.682, -2.917], [-4.783, -0.92, -2.917], [-1.594, -0.92, -2.917], [-3.188, -5.522, -2.277], [-4.783, -2.761, -2.277], [0.0, -5.522, -2.277], [-1.594, -2.761, -2.277], [-3.188, 0.0, -2.277], [0.0, 0.0, -2.277], [-3.188, -5.522, -0.32], [-4.783, -2.761, -0.32], [0.0, -5.522, -0.32], [-1.594, -2.761, -0.32], [-3.188, 0.0, -0.32], [0.0, 0.0, -0.32], [-4.783, -6.443, 0.32], [0.0, -3.682, 0.32], [-1.594, -6.443, 0.32], [-3.188, -3.682, 0.32], [-4.783, -0.92, 0.32], [-1.594, -0.92, 0.32], [-4.783, -6.443, 2.277], [0.0, -3.682, 2.277], [-1.594, -6.443, 2.277], [-3.188, -3.682, 2.277], [-4.783, -0.92, 2.277], [-1.594, -0.92, 2.277], [-3.188, -5.522, 2.917], [-4.783, -2.761, 2.917], [0.0, -5.522, 2.917], [-1.594, -2.761, 2.917], [-3.188, 0.0, 2.917], [0.0, 0.0, 2.917], [-3.188, -5.521, 4.866], [-4.782, -2.751, 4.865], [0.0, -5.521, 4.866], [-1.594, -2.752, 4.866], [-3.188, 0.001, 4.87], [0.0, 0.0, 4.871], [-4.782, -6.444, 5.507], [0.001, -3.675, 5.497], [-1.594, -6.443, 5.507], [-3.188, -3.676, 5.497], [-4.782, -0.913, 5.521], [-1.594, -0.913, 5.521], [0.002, -3.673, 7.436], [-3.188, -3.674, 7.436], [-1.593, -6.445, 7.455], [-4.782, -6.446, 7.454], [-4.78, -0.908, 7.48], [-1.594, -0.91, 7.481], [0.001, -5.509, 8.075], [-3.188, -5.51, 8.075], [1.595, -8.275, 8.128], [-4.781, -2.764, 8.093], [-1.593, -2.768, 8.092], [-1.592, -8.273, 8.13], [0.003, -5.502, 10.006], [-3.188, -5.504, 10.006], [-1.591, -2.773, 10.022], [-4.779, -2.763, 10.026], [1.596, -8.265, 10.115], [-1.59, -8.26, 10.12], [-4.781, -6.391, 10.675], [-1.591, -6.383, 10.681], [-4.779, -0.942, 10.716], [-1.591, -0.948, 10.709], [-3.188, -3.675, 10.74], [0.007, -3.674, 10.743], [-1.589, -1.646, 13.086], [-4.784, -5.734, 13.065], [-1.6, -5.66, 13.059], [-4.776, -1.487, 13.141], [-3.252, -3.618, 13.232], [0.086, -3.619, 13.237], [-3.158, -7.272, 14.225], [-0.018, -7.212, 14.265], [-0.045, -1.257, 14.948], [-3.134, -1.267, 14.958], [-4.737, -5.149, 15.566], [-1.62, -5.146, 15.568], [-0.008, -3.362, 16.412], [-3.195, -3.335, 16.433], [-4.805, -7.62, 16.565], [-1.606, -7.619, 16.57], [-4.785, -1.208, 17.311], [-1.585, -1.225, 17.342], [-0.008, -6.139, 17.783], [-3.209, -6.146, 17.808], [-4.801, -3.822, 18.31], [-1.598, -3.842, 18.314], [-4.798, -8.071, 19.239], [-1.603, -8.063, 19.231], [-4.78, -1.717, 19.882], [-1.595, -1.74, 19.88], [-4.773, -5.668, 20.064], [-1.59, -5.669, 20.068], [0.014, -3.778, 20.692], [-3.188, -3.772, 20.687], [-3.194, -7.21, 21.454], [-0.003, -7.192, 21.452], [-0.027, -1.288, 21.87], [-3.193, -1.284, 21.865]]}}], "notes_on_the_results": {"known_limit": "This design's search didn't favour stoichiometric faces.", "notes": ["the chemical potentials given are in the middle of the range that the two crystals allow; the search could add or remove atoms at those, as if from a reservoir, and the interface energy includes what that gained; had the two crystals been their only source, with pure elements left over, the same cells would give about 1.6 J/m², or less if those elements reacted in turn"]}, "run_times": ["structure search with the learned potential PET-MAD (160 atoms): 661 s on 16 vCPUs (AMD EPYC).", "r²SCAN relaxation in our DFT code (160 atoms): 314 s on 16 vCPUs (Intel Xeon).", "r²SCAN single point in our DFT code (160 atoms): 737 s on 16 vCPUs (AMD EPYC)."]}